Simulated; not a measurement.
{"series": "dissociative adsorption, as the reaction changes (crystal: Si; face: (001)-2×1; cover of the other sites: Cl; at the two atoms of one dimer (bare Si and bare Si))", "what_changes": "the reaction", "about": "These values are gathered from the members' own records, and the series may have further members that aren't given here. A pair of members is compared in the methods that have both. The methods disagree on it if two put it in opposite orders, each by more than any stated margin, and it's otherwise too close to tell if one is within that margin. Signs are counted likewise. A percentage is null where the mean size is within the margin. Agreement between methods doesn't show that they're right.", "quantities": [{"quantity": "the barrier from the lowest earlier minimum on the surface to the saddle, in eV", "methods_and_checks": [{"for": ["Al(CH₃)₃(g) → Al(CH₃)₂* + CH₃*", "AlCl₃(g) → AlCl₂* + Cl*", "AsH₂C(CH₃)₃(g) → AsHC(CH₃)₃* + H*", "B(CH₃)₃(g) → B(CH₃)₂* + CH₃*", "BCl₃(g) → BCl₂* + Cl*", "Ga(CH₃)₃(g) → Ga(CH₃)₂* + CH₃*", "GeH₃Cl(g) → GeH₃* + Cl*", "GeH₃SiH₃(g) → GeH₂SiH₃* + H*", "GeH₃SiH₃(g) → GeH₃* + SiH₃*", "Ge₂H₆(g) → Ge₂H₅* + H*", "H₂O(g) → OH* + H*", "In(CH₃)₃(g) → In(CH₃)₂* + CH₃*", "NH₃(g) → NH₂* + H*", "P(SiH₃)₃(g) → P(SiH₃)₂* + SiH₃*", "PCl₃(g) → PCl₂* + Cl*", "SbH₃(g) → SbH₂* + H*", "Si(SiH₃)₄(g) → Si(SiH₃)₃* + SiH₃*", "SiCl₄(g) → SiCl₃* + Cl*", "SiF₄(g) → SiF₃* + F*", "SiHCl₃(g) → SiCl₃* + H*", "SiH₂Br₂(g) → SiH₂Br* + Br*", "SiH₃CH₃(g) → SiH₃* + CH₃*", "SiH₃Cl(g) → SiH₂Cl* + H*", "SiH₃Cl(g) → SiH₃* + Cl*", "Si₂Cl₆(g) → SiCl₃* + SiCl₃*", "Si₂Cl₆(g) → Si₂Cl₅* + Cl*", "Si₃H₈(g) → SiH(SiH₃)₂* + H*", "Si₃H₈(g) → Si₂H₅* + SiH₃*", "Si₃H₈(g) → Si₃H₇* + H*", "SnH₄(g) → SnH₃* + H*"], "about": "Plane-wave PAW DFT on slabs in VASP 6.6.1, with no zero-point terms. A learned potential proposed the structures, r²SCAN+rVV10 converged them, and any other method is a single point on those. This sort of step missed our check against measurements. Against 3 measured activation energies of hydrides' and HCl's sticking on Si(001) and Ge(001), with zero-point terms added and the lowest of our mechanisms for each, r²SCAN+rVV10 was off by 0.33 eV on average (98% of their mean size), and too low in each. On the same structures the error was 0.26 eV (77%) in HSE06-D3(BJ), 0.21 eV (62%) in rev-vdW-DF2, 0.19 eV (57%) in RPBE. An apparent activation energy of sticking is only a rough measure of the saddle's energy from the gas. These checks, and any counts of repeated searches, are from calculations in our DFT code, another code. On our DFT code's structures for 81 cases, VASP's barriers and energies differed from that code's by a mean 0.016 eV in r²SCAN+rVV10 (1.4% of their mean size), by 0.009 eV or less in HSE06-D3(BJ) and RPBE (under 1%), and by 0.031 eV in rev-vdW-DF2 (3%). In the 38 quickest of 64 cases that were repeated whole, r²SCAN+rVV10's values differed by a median 0.013 eV (1%). But three of those searches ended with another path or site, and had values up to fourfold, or 1.5 eV, apart. RPBE has no dispersion term, so can put a state that dispersion binds, as it does a large adsorbed molecule, far too high. The methods' agreement is therefore also counted without it. A value “on a cluster” is a hybrid's on the slab, corrected to the named method on a cluster that is cut from it, and so isn't independent of that hybrid's."}, {"for": ["GeCl₄(g) → GeCl₃* + Cl*", "Sb(CH₃)₃(g) → Sb(CH₃)₂* + CH₃*", "SnCl₄(g) → SnCl₃* + Cl*"], "about": "Plane-wave PAW DFT on slabs in VASP 6.6.1, with no zero-point terms. A learned potential proposed the structures, r²SCAN+rVV10 converged them, and any other method is a single point on those. This sort of step missed our check against measurements. Against 3 measured activation energies of hydrides' and HCl's sticking on Si(001) and Ge(001), with zero-point terms added and the lowest of our mechanisms for each, r²SCAN+rVV10 was off by 0.33 eV on average (98% of their mean size), and too low in each. On the same structures the error was 0.26 eV (77%) in HSE06-D3(BJ), 0.21 eV (62%) in rev-vdW-DF2, 0.19 eV (57%) in RPBE. An apparent activation energy of sticking is only a rough measure of the saddle's energy from the gas. These checks, and any counts of repeated searches, are from calculations in our DFT code, another code. On our DFT code's structures for 81 cases, VASP's barriers and energies differed from that code's by a mean 0.016 eV in r²SCAN+rVV10 (1.4% of their mean size), by 0.009 eV or less in HSE06-D3(BJ) and RPBE (under 1%), and by 0.031 eV in rev-vdW-DF2 (3%). In the 38 quickest of 64 cases that were repeated whole, r²SCAN+rVV10's values differed by a median 0.013 eV (1%). But three of those searches ended with another path or site, and had values up to fourfold, or 1.5 eV, apart. RPBE has no dispersion term, so can put a state that dispersion binds, as it does a large adsorbed molecule, far too high. The methods' agreement is therefore also counted without it."}], "members": [{"member": "Al(CH₃)₃(g) → Al(CH₃)₂* + CH₃*", "note": "A path with no barrier was found."}, {"member": "AlCl₃(g) → AlCl₂* + Cl*", "r²SCAN+rVV10": 0.13, "HSE06-D3(BJ)": 0.11, "rev-vdW-DF2": 0.1, "RPBE": 0.05, "ωB97M-V on a cluster": 0.1}, {"member": "AsH₂C(CH₃)₃(g) → AsHC(CH₃)₃* + H*", "r²SCAN+rVV10": 0.66, "HSE06-D3(BJ)": 0.8, "rev-vdW-DF2": 0.66, "RPBE": 0.58, "ωB97M-V on a cluster": 1.06}, {"member": "B(CH₃)₃(g) → B(CH₃)₂* + CH₃*", "r²SCAN+rVV10": 0.09, "HSE06-D3(BJ)": 0.11, "rev-vdW-DF2": 0.08, "RPBE": 0.47, "ωB97M-V on a cluster": 0.14}, {"member": "BCl₃(g) → BCl₂* + Cl*", "note": "Its own record lists a doubt.", "r²SCAN+rVV10": 0.12, "HSE06-D3(BJ)": 0.09, "rev-vdW-DF2": 0.09, "RPBE": 0.48, "ωB97M-V on a cluster": 0.18}, {"member": "Ga(CH₃)₃(g) → Ga(CH₃)₂* + CH₃*", "note": "A path with no barrier was found."}, {"member": "GeCl₄(g) → GeCl₃* + Cl*", "note": "No path was found."}, {"member": "GeH₃Cl(g) → GeH₃* + Cl*", "r²SCAN+rVV10": 0.15, "HSE06-D3(BJ)": 0.14, "rev-vdW-DF2": 0.15, "RPBE": 0.14, "ωB97M-V on a cluster": 0.27}, {"member": "GeH₃SiH₃(g) → GeH₂SiH₃* + H*", "r²SCAN+rVV10": 0.33, "HSE06-D3(BJ)": 0.28, "rev-vdW-DF2": 0.33, "RPBE": 0.33, "ωB97M-V on a cluster": 0.37}, {"member": "GeH₃SiH₃(g) → GeH₃* + SiH₃*", "note": "Its own record lists a doubt.", "r²SCAN+rVV10": 0.88, "HSE06-D3(BJ)": 0.85, "rev-vdW-DF2": 0.88, "RPBE": 1.28, "ωB97M-V on a cluster": 1.02}, {"member": "Ge₂H₆(g) → Ge₂H₅* + H*", "r²SCAN+rVV10": 0.3, "HSE06-D3(BJ)": 0.29, "rev-vdW-DF2": 0.3, "RPBE": 0.27, "ωB97M-V on a cluster": 0.41}, {"member": "H₂O(g) → OH* + H*", "r²SCAN+rVV10": 0.42, "CCSD(T) on a cluster": 0.59, "HSE06-D3(BJ)": 0.5, "rev-vdW-DF2": 0.48, "RPBE": 0.44, "ωB97M-V on a cluster": 0.62}, {"member": "In(CH₃)₃(g) → In(CH₃)₂* + CH₃*", "note": "A path with no barrier was found."}, {"member": "NH₃(g) → NH₂* + H*", "r²SCAN+rVV10": 1.05, "CCSD(T) on a cluster": 1.25, "HSE06-D3(BJ)": 1.17, "rev-vdW-DF2": 1.06, "RPBE": 1.04, "ωB97M-V on a cluster": 1.3}, {"member": "P(SiH₃)₃(g) → P(SiH₃)₂* + SiH₃*", "r²SCAN+rVV10": 0.29, "HSE06-D3(BJ)": 0.32, "rev-vdW-DF2": 0.3, "RPBE": 0.2, "ωB97M-V on a cluster": 0.47}, {"member": "PCl₃(g) → PCl₂* + Cl*", "r²SCAN+rVV10": 0.12, "HSE06-D3(BJ)": 0.25, "rev-vdW-DF2": 0.02, "RPBE": 0.02, "ωB97M-V on a cluster": 0.27}, {"member": "Sb(CH₃)₃(g) → Sb(CH₃)₂* + CH₃*", "note": "Its own record lists a doubt. Its saddle is very loose, or another motion's.", "r²SCAN+rVV10": 1.02, "HSE06-D3(BJ)": 1.14, "rev-vdW-DF2": 0.9, "RPBE": 0.7}, {"member": "SbH₃(g) → SbH₂* + H*", "r²SCAN+rVV10": 0.44, "HSE06-D3(BJ)": 0.49, "rev-vdW-DF2": 0.42, "RPBE": 0.42, "ωB97M-V on a cluster": 0.72}, {"member": "Si(SiH₃)₄(g) → Si(SiH₃)₃* + SiH₃*", "r²SCAN+rVV10": 1.16, "HSE06-D3(BJ)": 1.16, "rev-vdW-DF2": 1.12, "RPBE": 1.31, "ωB97M-V on a cluster": 1.43}, {"member": "SiCl₄(g) → SiCl₃* + Cl*", "r²SCAN+rVV10": 0.58, "HSE06-D3(BJ)": 0.53, "rev-vdW-DF2": 0.53, "RPBE": 0.7, "ωB97M-V on a cluster": 0.71}, {"member": "SiF₄(g) → SiF₃* + F*", "r²SCAN+rVV10": 0.4, "HSE06-D3(BJ)": 0.47, "rev-vdW-DF2": 0.43, "RPBE": 0.69, "ωB97M-V on a cluster": 0.44}, {"member": "SiHCl₃(g) → SiCl₃* + H*", "r²SCAN+rVV10": 0.69, "HSE06-D3(BJ)": 0.69, "rev-vdW-DF2": 0.73, "RPBE": 0.91, "ωB97M-V on a cluster": 0.91}, {"member": "SiH₂Br₂(g) → SiH₂Br* + Br*", "r²SCAN+rVV10": 0.1, "HSE06-D3(BJ)": 0.08, "rev-vdW-DF2": 0.11, "RPBE": 0.11, "ωB97M-V on a cluster": 0.19}, {"member": "SiH₃CH₃(g) → SiH₃* + CH₃*", "note": "Its own record lists a doubt.", "r²SCAN+rVV10": 1.24, "HSE06-D3(BJ)": 1.22, "rev-vdW-DF2": 1.23, "RPBE": 1.42, "ωB97M-V on a cluster": 1.31}, {"member": "SiH₃Cl(g) → SiH₂Cl* + H*", "r²SCAN+rVV10": 0.14, "HSE06-D3(BJ)": 0.19, "rev-vdW-DF2": 0.2, "RPBE": 0.18, "ωB97M-V on a cluster": 0.28}, {"member": "SiH₃Cl(g) → SiH₃* + Cl*", "r²SCAN+rVV10": 0.21, "HSE06-D3(BJ)": 0.19, "rev-vdW-DF2": 0.22, "RPBE": 0.22, "ωB97M-V on a cluster": 0.33}, {"member": "Si₂Cl₆(g) → SiCl₃* + SiCl₃*", "note": "Its own record lists a doubt.", "r²SCAN+rVV10": 1.67, "HSE06-D3(BJ)": 1.6, "rev-vdW-DF2": 1.53, "RPBE": 2.97, "ωB97M-V on a cluster": 1.77}, {"member": "Si₂Cl₆(g) → Si₂Cl₅* + Cl*", "r²SCAN+rVV10": 0.53, "HSE06-D3(BJ)": 0.49, "rev-vdW-DF2": 0.5, "RPBE": 0.66, "ωB97M-V on a cluster": 0.68}, {"member": "Si₃H₈(g) → SiH(SiH₃)₂* + H*", "r²SCAN+rVV10": 0.23, "HSE06-D3(BJ)": 0.27, "rev-vdW-DF2": 0.25, "RPBE": 0.18, "ωB97M-V on a cluster": 0.39}, {"member": "Si₃H₈(g) → Si₂H₅* + SiH₃*", "r²SCAN+rVV10": 0.38, "HSE06-D3(BJ)": 0.32, "rev-vdW-DF2": 0.34, "RPBE": 0.7, "ωB97M-V on a cluster": 0.38}, {"member": "Si₃H₈(g) → Si₃H₇* + H*", "r²SCAN+rVV10": 0.25, "HSE06-D3(BJ)": 0.24, "rev-vdW-DF2": 0.29, "RPBE": 0.23, "ωB97M-V on a cluster": 0.36}, {"member": "SnCl₄(g) → SnCl₃* + Cl*", "note": "No path was found."}, {"member": "SnH₄(g) → SnH₃* + H*", "r²SCAN+rVV10": 0.01, "HSE06-D3(BJ)": 0.01, "rev-vdW-DF2": 0.02, "RPBE": 0.02, "ωB97M-V on a cluster": 0.04}], "agreement": {"margin": 0.03, "all methods but RPBE and ωB97M-V on a cluster and CCSD(T) on a cluster": {"on_each_member's_sign": {"agree": 26, "disagree": 0, "too_close_to_tell": 2}, "on_each_pair's_order": {"agree": 328, "disagree": 9, "too_close_to_tell": 41}}, "all methods": {"on_each_member's_sign": {"agree": 26, "disagree": 0, "too_close_to_tell": 2}, "on_each_pair's_order": {"agree": 280, "disagree": 50, "too_close_to_tell": 48}}, "HSE06-D3(BJ) against r²SCAN+rVV10": {"on_each_member's_sign": {"agree": 27, "disagree": 0, "too_close_to_tell": 1}, "on_each_pair's_order": {"agree": 334, "disagree": 2, "too_close_to_tell": 42}, "mean_difference": 0.0146, "mean_absolute_difference_as_percent_of_the_mean_size": 9.5, "mean_absolute_difference_in_changes_between_members_as_percent_of_their_mean_size": 14.9}, "rev-vdW-DF2 against r²SCAN+rVV10": {"on_each_member's_sign": {"agree": 26, "disagree": 0, "too_close_to_tell": 2}, "on_each_pair's_order": {"agree": 342, "disagree": 0, "too_close_to_tell": 36}, "mean_difference": -0.0114, "mean_absolute_difference_as_percent_of_the_mean_size": 6.8, "mean_absolute_difference_in_changes_between_members_as_percent_of_their_mean_size": 11.3}, "RPBE against r²SCAN+rVV10": {"on_each_member's_sign": {"agree": 26, "disagree": 0, "too_close_to_tell": 2}, "on_each_pair's_order": {"agree": 307, "disagree": 29, "too_close_to_tell": 42}, "mean_difference": 0.112, "mean_absolute_difference_as_percent_of_the_mean_size": 35.0, "mean_absolute_difference_in_changes_between_members_as_percent_of_their_mean_size": 58.5}, "ωB97M-V on a cluster against r²SCAN+rVV10": {"on_each_member's_sign": {"agree": 26, "disagree": 0, "too_close_to_tell": 1}, "on_each_pair's_order": {"agree": 308, "disagree": 6, "too_close_to_tell": 37}, "mean_difference": 0.133, "mean_absolute_difference_as_percent_of_the_mean_size": 29.0, "mean_absolute_difference_in_changes_between_members_as_percent_of_their_mean_size": 24.1}, "CCSD(T) on a cluster against r²SCAN+rVV10": {"on_each_member's_sign": {"agree": 2, "disagree": 0}, "on_each_pair's_order": {"agree": 1, "disagree": 0}, "mean_difference": 0.185, "mean_absolute_difference_as_percent_of_the_mean_size": 25.2, "mean_absolute_difference_in_changes_between_members_as_percent_of_their_mean_size": 4.8}}}, {"quantity": "the largest rise on the whole way from the reactants to the products, any desorption included, in eV", "methods_and_checks": [{"for": ["Al(CH₃)₃(g) → Al(CH₃)₂* + CH₃*", "AlCl₃(g) → AlCl₂* + Cl*", "AsH₂C(CH₃)₃(g) → AsHC(CH₃)₃* + H*", "B(CH₃)₃(g) → B(CH₃)₂* + CH₃*", "BCl₃(g) → BCl₂* + Cl*", "Ga(CH₃)₃(g) → Ga(CH₃)₂* + CH₃*", "GeH₃Cl(g) → GeH₃* + Cl*", "GeH₃SiH₃(g) → GeH₂SiH₃* + H*", "GeH₃SiH₃(g) → GeH₃* + SiH₃*", "Ge₂H₆(g) → Ge₂H₅* + H*", "H₂O(g) → OH* + H*", "In(CH₃)₃(g) → In(CH₃)₂* + CH₃*", "NH₃(g) → NH₂* + H*", "P(SiH₃)₃(g) → P(SiH₃)₂* + SiH₃*", "PCl₃(g) → PCl₂* + Cl*", "SbH₃(g) → SbH₂* + H*", "Si(SiH₃)₄(g) → Si(SiH₃)₃* + SiH₃*", "SiCl₄(g) → SiCl₃* + Cl*", "SiF₄(g) → SiF₃* + F*", "SiHCl₃(g) → SiCl₃* + H*", "SiH₂Br₂(g) → SiH₂Br* + Br*", "SiH₃CH₃(g) → SiH₃* + CH₃*", "SiH₃Cl(g) → SiH₂Cl* + H*", "SiH₃Cl(g) → SiH₃* + Cl*", "Si₂Cl₆(g) → SiCl₃* + SiCl₃*", "Si₂Cl₆(g) → Si₂Cl₅* + Cl*", "Si₃H₈(g) → SiH(SiH₃)₂* + H*", "Si₃H₈(g) → Si₂H₅* + SiH₃*", "Si₃H₈(g) → Si₃H₇* + H*", "SnH₄(g) → SnH₃* + H*"], "about": "Plane-wave PAW DFT on slabs in VASP 6.6.1, with no zero-point terms. A learned potential proposed the structures, r²SCAN+rVV10 converged them, and any other method is a single point on those. This sort of step missed our check against measurements. Against 3 measured activation energies of hydrides' and HCl's sticking on Si(001) and Ge(001), with zero-point terms added and the lowest of our mechanisms for each, r²SCAN+rVV10 was off by 0.33 eV on average (98% of their mean size), and too low in each. On the same structures the error was 0.26 eV (77%) in HSE06-D3(BJ), 0.21 eV (62%) in rev-vdW-DF2, 0.19 eV (57%) in RPBE. An apparent activation energy of sticking is only a rough measure of the saddle's energy from the gas. These checks, and any counts of repeated searches, are from calculations in our DFT code, another code. On our DFT code's structures for 81 cases, VASP's barriers and energies differed from that code's by a mean 0.016 eV in r²SCAN+rVV10 (1.4% of their mean size), by 0.009 eV or less in HSE06-D3(BJ) and RPBE (under 1%), and by 0.031 eV in rev-vdW-DF2 (3%). In the 38 quickest of 64 cases that were repeated whole, r²SCAN+rVV10's values differed by a median 0.013 eV (1%). But three of those searches ended with another path or site, and had values up to fourfold, or 1.5 eV, apart. RPBE has no dispersion term, so can put a state that dispersion binds, as it does a large adsorbed molecule, far too high. The methods' agreement is therefore also counted without it. A value “on a cluster” is a hybrid's on the slab, corrected to the named method on a cluster that is cut from it, and so isn't independent of that hybrid's."}, {"for": ["GeCl₄(g) → GeCl₃* + Cl*", "Sb(CH₃)₃(g) → Sb(CH₃)₂* + CH₃*", "SnCl₄(g) → SnCl₃* + Cl*"], "about": "Plane-wave PAW DFT on slabs in VASP 6.6.1, with no zero-point terms. A learned potential proposed the structures, r²SCAN+rVV10 converged them, and any other method is a single point on those. This sort of step missed our check against measurements. Against 3 measured activation energies of hydrides' and HCl's sticking on Si(001) and Ge(001), with zero-point terms added and the lowest of our mechanisms for each, r²SCAN+rVV10 was off by 0.33 eV on average (98% of their mean size), and too low in each. On the same structures the error was 0.26 eV (77%) in HSE06-D3(BJ), 0.21 eV (62%) in rev-vdW-DF2, 0.19 eV (57%) in RPBE. An apparent activation energy of sticking is only a rough measure of the saddle's energy from the gas. These checks, and any counts of repeated searches, are from calculations in our DFT code, another code. On our DFT code's structures for 81 cases, VASP's barriers and energies differed from that code's by a mean 0.016 eV in r²SCAN+rVV10 (1.4% of their mean size), by 0.009 eV or less in HSE06-D3(BJ) and RPBE (under 1%), and by 0.031 eV in rev-vdW-DF2 (3%). In the 38 quickest of 64 cases that were repeated whole, r²SCAN+rVV10's values differed by a median 0.013 eV (1%). But three of those searches ended with another path or site, and had values up to fourfold, or 1.5 eV, apart. RPBE has no dispersion term, so can put a state that dispersion binds, as it does a large adsorbed molecule, far too high. The methods' agreement is therefore also counted without it."}], "members": [{"member": "Al(CH₃)₃(g) → Al(CH₃)₂* + CH₃*", "note": "No saddle was found.", "r²SCAN+rVV10": 0.0}, {"member": "AlCl₃(g) → AlCl₂* + Cl*", "r²SCAN+rVV10": 0.13, "HSE06-D3(BJ)": 0.11, "rev-vdW-DF2": 0.1, "RPBE": 0.05, "ωB97M-V on a cluster": 0.1}, {"member": "AsH₂C(CH₃)₃(g) → AsHC(CH₃)₃* + H*", "r²SCAN+rVV10": 0.66, "HSE06-D3(BJ)": 0.8, "rev-vdW-DF2": 0.66, "RPBE": 0.58, "ωB97M-V on a cluster": 1.06}, {"member": "B(CH₃)₃(g) → B(CH₃)₂* + CH₃*", "r²SCAN+rVV10": 0.09, "HSE06-D3(BJ)": 0.11, "rev-vdW-DF2": 0.08, "RPBE": 0.84, "ωB97M-V on a cluster": 0.14}, {"member": "BCl₃(g) → BCl₂* + Cl*", "note": "Its own record lists a doubt.", "r²SCAN+rVV10": 0.12, "HSE06-D3(BJ)": 0.09, "rev-vdW-DF2": 0.09, "RPBE": 0.67, "ωB97M-V on a cluster": 0.18}, {"member": "Ga(CH₃)₃(g) → Ga(CH₃)₂* + CH₃*", "note": "A path with no barrier was found. The rise from the adsorbed complex is unknown."}, {"member": "GeCl₄(g) → GeCl₃* + Cl*", "note": "No path was found."}, {"member": "GeH₃Cl(g) → GeH₃* + Cl*", "r²SCAN+rVV10": 0.15, "HSE06-D3(BJ)": 0.14, "rev-vdW-DF2": 0.15, "RPBE": 0.14, "ωB97M-V on a cluster": 0.27}, {"member": "GeH₃SiH₃(g) → GeH₂SiH₃* + H*", "r²SCAN+rVV10": 0.33, "HSE06-D3(BJ)": 0.28, "rev-vdW-DF2": 0.33, "RPBE": 0.33, "ωB97M-V on a cluster": 0.37}, {"member": "GeH₃SiH₃(g) → GeH₃* + SiH₃*", "note": "Its own record lists a doubt.", "r²SCAN+rVV10": 0.88, "HSE06-D3(BJ)": 0.85, "rev-vdW-DF2": 0.88, "RPBE": 1.28, "ωB97M-V on a cluster": 1.02}, {"member": "Ge₂H₆(g) → Ge₂H₅* + H*", "r²SCAN+rVV10": 0.3, "HSE06-D3(BJ)": 0.29, "rev-vdW-DF2": 0.3, "RPBE": 0.27, "ωB97M-V on a cluster": 0.41}, {"member": "H₂O(g) → OH* + H*", "r²SCAN+rVV10": 0.42, "CCSD(T) on a cluster": 0.59, "HSE06-D3(BJ)": 0.5, "rev-vdW-DF2": 0.48, "RPBE": 0.44, "ωB97M-V on a cluster": 0.62}, {"member": "In(CH₃)₃(g) → In(CH₃)₂* + CH₃*", "note": "No saddle was found.", "r²SCAN+rVV10": 0.0}, {"member": "NH₃(g) → NH₂* + H*", "r²SCAN+rVV10": 1.05, "CCSD(T) on a cluster": 1.25, "HSE06-D3(BJ)": 1.17, "rev-vdW-DF2": 1.06, "RPBE": 1.04, "ωB97M-V on a cluster": 1.3}, {"member": "P(SiH₃)₃(g) → P(SiH₃)₂* + SiH₃*", "r²SCAN+rVV10": 0.29, "HSE06-D3(BJ)": 0.32, "rev-vdW-DF2": 0.3, "RPBE": 0.38, "ωB97M-V on a cluster": 0.47}, {"member": "PCl₃(g) → PCl₂* + Cl*", "r²SCAN+rVV10": 0.12, "HSE06-D3(BJ)": 0.25, "rev-vdW-DF2": 0.02, "RPBE": 0.41, "ωB97M-V on a cluster": 0.27}, {"member": "Sb(CH₃)₃(g) → Sb(CH₃)₂* + CH₃*", "note": "Its own record lists a doubt. Its saddle is very loose, or another motion's.", "r²SCAN+rVV10": 1.02, "HSE06-D3(BJ)": 1.14, "rev-vdW-DF2": 0.9, "RPBE": 0.7}, {"member": "SbH₃(g) → SbH₂* + H*", "r²SCAN+rVV10": 0.44, "HSE06-D3(BJ)": 0.49, "rev-vdW-DF2": 0.42, "RPBE": 0.42, "ωB97M-V on a cluster": 0.72}, {"member": "Si(SiH₃)₄(g) → Si(SiH₃)₃* + SiH₃*", "r²SCAN+rVV10": 1.16, "HSE06-D3(BJ)": 1.16, "rev-vdW-DF2": 1.12, "RPBE": 1.67, "ωB97M-V on a cluster": 1.43}, {"member": "SiCl₄(g) → SiCl₃* + Cl*", "r²SCAN+rVV10": 0.58, "HSE06-D3(BJ)": 0.53, "rev-vdW-DF2": 0.53, "RPBE": 1.11, "ωB97M-V on a cluster": 0.71}, {"member": "SiF₄(g) → SiF₃* + F*", "r²SCAN+rVV10": 0.4, "HSE06-D3(BJ)": 0.47, "rev-vdW-DF2": 0.43, "RPBE": 0.81, "ωB97M-V on a cluster": 0.44}, {"member": "SiHCl₃(g) → SiCl₃* + H*", "r²SCAN+rVV10": 0.69, "HSE06-D3(BJ)": 0.69, "rev-vdW-DF2": 0.73, "RPBE": 1.15, "ωB97M-V on a cluster": 0.91}, {"member": "SiH₂Br₂(g) → SiH₂Br* + Br*", "r²SCAN+rVV10": 0.1, "HSE06-D3(BJ)": 0.08, "rev-vdW-DF2": 0.11, "RPBE": 0.11, "ωB97M-V on a cluster": 0.19}, {"member": "SiH₃CH₃(g) → SiH₃* + CH₃*", "note": "Its own record lists a doubt.", "r²SCAN+rVV10": 1.24, "HSE06-D3(BJ)": 1.22, "rev-vdW-DF2": 1.23, "RPBE": 1.42, "ωB97M-V on a cluster": 1.31}, {"member": "SiH₃Cl(g) → SiH₂Cl* + H*", "r²SCAN+rVV10": 0.14, "HSE06-D3(BJ)": 0.19, "rev-vdW-DF2": 0.2, "RPBE": 0.18, "ωB97M-V on a cluster": 0.28}, {"member": "SiH₃Cl(g) → SiH₃* + Cl*", "r²SCAN+rVV10": 0.21, "HSE06-D3(BJ)": 0.19, "rev-vdW-DF2": 0.22, "RPBE": 0.22, "ωB97M-V on a cluster": 0.33}, {"member": "Si₂Cl₆(g) → SiCl₃* + SiCl₃*", "note": "Its own record lists a doubt.", "r²SCAN+rVV10": 1.67, "HSE06-D3(BJ)": 1.6, "rev-vdW-DF2": 1.53, "RPBE": 3.41, "ωB97M-V on a cluster": 1.77}, {"member": "Si₂Cl₆(g) → Si₂Cl₅* + Cl*", "r²SCAN+rVV10": 0.53, "HSE06-D3(BJ)": 0.49, "rev-vdW-DF2": 0.5, "RPBE": 1.12, "ωB97M-V on a cluster": 0.68}, {"member": "Si₃H₈(g) → SiH(SiH₃)₂* + H*", "r²SCAN+rVV10": 0.23, "HSE06-D3(BJ)": 0.27, "rev-vdW-DF2": 0.25, "RPBE": 0.44, "ωB97M-V on a cluster": 0.39}, {"member": "Si₃H₈(g) → Si₂H₅* + SiH₃*", "r²SCAN+rVV10": 0.38, "HSE06-D3(BJ)": 0.32, "rev-vdW-DF2": 0.34, "RPBE": 1.04, "ωB97M-V on a cluster": 0.38}, {"member": "Si₃H₈(g) → Si₃H₇* + H*", "r²SCAN+rVV10": 0.25, "HSE06-D3(BJ)": 0.24, "rev-vdW-DF2": 0.29, "RPBE": 0.41, "ωB97M-V on a cluster": 0.36}, {"member": "SnCl₄(g) → SnCl₃* + Cl*", "note": "No path was found."}, {"member": "SnH₄(g) → SnH₃* + H*", "r²SCAN+rVV10": 0.01, "HSE06-D3(BJ)": 0.01, "rev-vdW-DF2": 0.02, "RPBE": 0.02, "ωB97M-V on a cluster": 0.04}], "agreement": {"margin": 0.03, "all methods but RPBE and ωB97M-V on a cluster and CCSD(T) on a cluster": {"on_each_member's_sign": {"agree": 26, "disagree": 0, "too_close_to_tell": 2}, "on_each_pair's_order": {"agree": 328, "disagree": 9, "too_close_to_tell": 41}}, "all methods": {"on_each_member's_sign": {"agree": 26, "disagree": 0, "too_close_to_tell": 2}, "on_each_pair's_order": {"agree": 268, "disagree": 67, "too_close_to_tell": 43}}, "HSE06-D3(BJ) against r²SCAN+rVV10": {"on_each_member's_sign": {"agree": 27, "disagree": 0, "too_close_to_tell": 1}, "on_each_pair's_order": {"agree": 334, "disagree": 2, "too_close_to_tell": 42}, "mean_difference": 0.0146, "mean_absolute_difference_as_percent_of_the_mean_size": 9.5, "mean_absolute_difference_in_changes_between_members_as_percent_of_their_mean_size": 14.9}, "rev-vdW-DF2 against r²SCAN+rVV10": {"on_each_member's_sign": {"agree": 26, "disagree": 0, "too_close_to_tell": 2}, "on_each_pair's_order": {"agree": 342, "disagree": 0, "too_close_to_tell": 36}, "mean_difference": -0.0114, "mean_absolute_difference_as_percent_of_the_mean_size": 6.8, "mean_absolute_difference_in_changes_between_members_as_percent_of_their_mean_size": 11.3}, "RPBE against r²SCAN+rVV10": {"on_each_member's_sign": {"agree": 27, "disagree": 0, "too_close_to_tell": 1}, "on_each_pair's_order": {"agree": 287, "disagree": 49, "too_close_to_tell": 42}, "mean_difference": 0.253, "mean_absolute_difference_as_percent_of_the_mean_size": 60.1, "mean_absolute_difference_in_changes_between_members_as_percent_of_their_mean_size": 88.4}, "ωB97M-V on a cluster against r²SCAN+rVV10": {"on_each_member's_sign": {"agree": 26, "disagree": 0, "too_close_to_tell": 1}, "on_each_pair's_order": {"agree": 308, "disagree": 6, "too_close_to_tell": 37}, "mean_difference": 0.133, "mean_absolute_difference_as_percent_of_the_mean_size": 29.0, "mean_absolute_difference_in_changes_between_members_as_percent_of_their_mean_size": 24.1}, "CCSD(T) on a cluster against r²SCAN+rVV10": {"on_each_member's_sign": {"agree": 2, "disagree": 0}, "on_each_pair's_order": {"agree": 1, "disagree": 0}, "mean_difference": 0.185, "mean_absolute_difference_as_percent_of_the_mean_size": 25.2, "mean_absolute_difference_in_changes_between_members_as_percent_of_their_mean_size": 4.8}}}, {"quantity": "the saddle's energy from the gas, in eV", "methods_and_checks": [{"for": ["Al(CH₃)₃(g) → Al(CH₃)₂* + CH₃*", "AlCl₃(g) → AlCl₂* + Cl*", "AsH₂C(CH₃)₃(g) → AsHC(CH₃)₃* + H*", "B(CH₃)₃(g) → B(CH₃)₂* + CH₃*", "BCl₃(g) → BCl₂* + Cl*", "Ga(CH₃)₃(g) → Ga(CH₃)₂* + CH₃*", "GeH₃Cl(g) → GeH₃* + Cl*", "GeH₃SiH₃(g) → GeH₂SiH₃* + H*", "GeH₃SiH₃(g) → GeH₃* + SiH₃*", "Ge₂H₆(g) → Ge₂H₅* + H*", "H₂O(g) → OH* + H*", "In(CH₃)₃(g) → In(CH₃)₂* + CH₃*", "NH₃(g) → NH₂* + H*", "P(SiH₃)₃(g) → P(SiH₃)₂* + SiH₃*", "PCl₃(g) → PCl₂* + Cl*", "SbH₃(g) → SbH₂* + H*", "Si(SiH₃)₄(g) → Si(SiH₃)₃* + SiH₃*", "SiCl₄(g) → SiCl₃* + Cl*", "SiF₄(g) → SiF₃* + F*", "SiHCl₃(g) → SiCl₃* + H*", "SiH₂Br₂(g) → SiH₂Br* + Br*", "SiH₃CH₃(g) → SiH₃* + CH₃*", "SiH₃Cl(g) → SiH₂Cl* + H*", "SiH₃Cl(g) → SiH₃* + Cl*", "Si₂Cl₆(g) → SiCl₃* + SiCl₃*", "Si₂Cl₆(g) → Si₂Cl₅* + Cl*", "Si₃H₈(g) → SiH(SiH₃)₂* + H*", "Si₃H₈(g) → Si₂H₅* + SiH₃*", "Si₃H₈(g) → Si₃H₇* + H*", "SnH₄(g) → SnH₃* + H*"], "about": "Plane-wave PAW DFT on slabs in VASP 6.6.1, with no zero-point terms. A learned potential proposed the structures, r²SCAN+rVV10 converged them, and any other method is a single point on those. This sort of step missed our check against measurements. Against 3 measured activation energies of hydrides' and HCl's sticking on Si(001) and Ge(001), with zero-point terms added and the lowest of our mechanisms for each, r²SCAN+rVV10 was off by 0.33 eV on average (98% of their mean size), and too low in each. On the same structures the error was 0.26 eV (77%) in HSE06-D3(BJ), 0.21 eV (62%) in rev-vdW-DF2, 0.19 eV (57%) in RPBE. An apparent activation energy of sticking is only a rough measure of the saddle's energy from the gas. These checks, and any counts of repeated searches, are from calculations in our DFT code, another code. On our DFT code's structures for 81 cases, VASP's barriers and energies differed from that code's by a mean 0.016 eV in r²SCAN+rVV10 (1.4% of their mean size), by 0.009 eV or less in HSE06-D3(BJ) and RPBE (under 1%), and by 0.031 eV in rev-vdW-DF2 (3%). In the 38 quickest of 64 cases that were repeated whole, r²SCAN+rVV10's values differed by a median 0.013 eV (1%). But three of those searches ended with another path or site, and had values up to fourfold, or 1.5 eV, apart. RPBE has no dispersion term, so can put a state that dispersion binds, as it does a large adsorbed molecule, far too high. The methods' agreement is therefore also counted without it. A value “on a cluster” is a hybrid's on the slab, corrected to the named method on a cluster that is cut from it, and so isn't independent of that hybrid's."}, {"for": ["GeCl₄(g) → GeCl₃* + Cl*", "Sb(CH₃)₃(g) → Sb(CH₃)₂* + CH₃*", "SnCl₄(g) → SnCl₃* + Cl*"], "about": "Plane-wave PAW DFT on slabs in VASP 6.6.1, with no zero-point terms. A learned potential proposed the structures, r²SCAN+rVV10 converged them, and any other method is a single point on those. This sort of step missed our check against measurements. Against 3 measured activation energies of hydrides' and HCl's sticking on Si(001) and Ge(001), with zero-point terms added and the lowest of our mechanisms for each, r²SCAN+rVV10 was off by 0.33 eV on average (98% of their mean size), and too low in each. On the same structures the error was 0.26 eV (77%) in HSE06-D3(BJ), 0.21 eV (62%) in rev-vdW-DF2, 0.19 eV (57%) in RPBE. An apparent activation energy of sticking is only a rough measure of the saddle's energy from the gas. These checks, and any counts of repeated searches, are from calculations in our DFT code, another code. On our DFT code's structures for 81 cases, VASP's barriers and energies differed from that code's by a mean 0.016 eV in r²SCAN+rVV10 (1.4% of their mean size), by 0.009 eV or less in HSE06-D3(BJ) and RPBE (under 1%), and by 0.031 eV in rev-vdW-DF2 (3%). In the 38 quickest of 64 cases that were repeated whole, r²SCAN+rVV10's values differed by a median 0.013 eV (1%). But three of those searches ended with another path or site, and had values up to fourfold, or 1.5 eV, apart. RPBE has no dispersion term, so can put a state that dispersion binds, as it does a large adsorbed molecule, far too high. The methods' agreement is therefore also counted without it."}], "members": [{"member": "Al(CH₃)₃(g) → Al(CH₃)₂* + CH₃*", "note": "A path with no barrier was found."}, {"member": "AlCl₃(g) → AlCl₂* + Cl*", "r²SCAN+rVV10": -1.85, "HSE06-D3(BJ)": -2.04, "rev-vdW-DF2": -1.73, "RPBE": -0.77, "ωB97M-V on a cluster": -1.93}, {"member": "AsH₂C(CH₃)₃(g) → AsHC(CH₃)₃* + H*", "r²SCAN+rVV10": -1.12, "HSE06-D3(BJ)": -1.23, "rev-vdW-DF2": -1.0, "RPBE": -0.06, "ωB97M-V on a cluster": -0.81}, {"member": "B(CH₃)₃(g) → B(CH₃)₂* + CH₃*", "r²SCAN+rVV10": -0.28, "HSE06-D3(BJ)": -0.36, "rev-vdW-DF2": -0.32, "RPBE": 0.84, "ωB97M-V on a cluster": -0.32}, {"member": "BCl₃(g) → BCl₂* + Cl*", "note": "Its own record lists a doubt.", "r²SCAN+rVV10": -0.2, "HSE06-D3(BJ)": -0.32, "rev-vdW-DF2": -0.23, "RPBE": 0.67, "ωB97M-V on a cluster": -0.19}, {"member": "Ga(CH₃)₃(g) → Ga(CH₃)₂* + CH₃*", "note": "A path with no barrier was found."}, {"member": "GeCl₄(g) → GeCl₃* + Cl*", "note": "No path was found."}, {"member": "GeH₃Cl(g) → GeH₃* + Cl*", "r²SCAN+rVV10": -0.73, "HSE06-D3(BJ)": -0.89, "rev-vdW-DF2": -0.74, "RPBE": -0.03, "ωB97M-V on a cluster": -0.75}, {"member": "GeH₃SiH₃(g) → GeH₂SiH₃* + H*", "r²SCAN+rVV10": -0.46, "HSE06-D3(BJ)": -0.67, "rev-vdW-DF2": -0.48, "RPBE": 0.25, "ωB97M-V on a cluster": -0.48}, {"member": "GeH₃SiH₃(g) → GeH₃* + SiH₃*", "note": "Its own record lists a doubt.", "r²SCAN+rVV10": 0.09, "HSE06-D3(BJ)": -0.1, "rev-vdW-DF2": 0.07, "RPBE": 1.19, "ωB97M-V on a cluster": 0.18}, {"member": "Ge₂H₆(g) → Ge₂H₅* + H*", "r²SCAN+rVV10": -0.5, "HSE06-D3(BJ)": -0.67, "rev-vdW-DF2": -0.49, "RPBE": 0.21, "ωB97M-V on a cluster": -0.45}, {"member": "H₂O(g) → OH* + H*", "r²SCAN+rVV10": -0.8, "CCSD(T) on a cluster": -0.53, "HSE06-D3(BJ)": -0.66, "rev-vdW-DF2": -0.67, "RPBE": -0.25, "ωB97M-V on a cluster": -0.63}, {"member": "In(CH₃)₃(g) → In(CH₃)₂* + CH₃*", "note": "A path with no barrier was found."}, {"member": "NH₃(g) → NH₂* + H*", "r²SCAN+rVV10": -0.93, "CCSD(T) on a cluster": -0.69, "HSE06-D3(BJ)": -0.83, "rev-vdW-DF2": -0.82, "RPBE": -0.35, "ωB97M-V on a cluster": -0.73}, {"member": "P(SiH₃)₃(g) → P(SiH₃)₂* + SiH₃*", "r²SCAN+rVV10": -1.07, "HSE06-D3(BJ)": -1.38, "rev-vdW-DF2": -1.06, "RPBE": 0.38, "ωB97M-V on a cluster": -1.04}, {"member": "PCl₃(g) → PCl₂* + Cl*", "r²SCAN+rVV10": -0.8, "HSE06-D3(BJ)": -0.85, "rev-vdW-DF2": -0.84, "RPBE": 0.09, "ωB97M-V on a cluster": -0.6}, {"member": "Sb(CH₃)₃(g) → Sb(CH₃)₂* + CH₃*", "note": "Its own record lists a doubt. Its saddle is very loose, or another motion's.", "r²SCAN+rVV10": -0.67, "HSE06-D3(BJ)": -0.79, "rev-vdW-DF2": -0.67, "RPBE": 0.21}, {"member": "SbH₃(g) → SbH₂* + H*", "r²SCAN+rVV10": -0.69, "HSE06-D3(BJ)": -0.89, "rev-vdW-DF2": -0.64, "RPBE": -0.01, "ωB97M-V on a cluster": -0.53}, {"member": "Si(SiH₃)₄(g) → Si(SiH₃)₃* + SiH₃*", "r²SCAN+rVV10": 0.02, "HSE06-D3(BJ)": -0.24, "rev-vdW-DF2": -0.08, "RPBE": 1.67, "ωB97M-V on a cluster": 0.12}, {"member": "SiCl₄(g) → SiCl₃* + Cl*", "r²SCAN+rVV10": 0.09, "HSE06-D3(BJ)": -0.11, "rev-vdW-DF2": -0.01, "RPBE": 1.11, "ωB97M-V on a cluster": 0.08}, {"member": "SiF₄(g) → SiF₃* + F*", "r²SCAN+rVV10": 0.08, "HSE06-D3(BJ)": 0.11, "rev-vdW-DF2": 0.13, "RPBE": 0.81, "ωB97M-V on a cluster": 0.07}, {"member": "SiHCl₃(g) → SiCl₃* + H*", "r²SCAN+rVV10": 0.08, "HSE06-D3(BJ)": -0.08, "rev-vdW-DF2": 0.07, "RPBE": 1.15, "ωB97M-V on a cluster": 0.16}, {"member": "SiH₂Br₂(g) → SiH₂Br* + Br*", "r²SCAN+rVV10": -0.68, "HSE06-D3(BJ)": -0.92, "rev-vdW-DF2": -0.72, "RPBE": 0.11, "ωB97M-V on a cluster": -0.73}, {"member": "SiH₃CH₃(g) → SiH₃* + CH₃*", "note": "Its own record lists a doubt.", "r²SCAN+rVV10": 0.51, "HSE06-D3(BJ)": 0.37, "rev-vdW-DF2": 0.51, "RPBE": 1.39, "ωB97M-V on a cluster": 0.51}, {"member": "SiH₃Cl(g) → SiH₂Cl* + H*", "r²SCAN+rVV10": -0.52, "HSE06-D3(BJ)": -0.61, "rev-vdW-DF2": -0.45, "RPBE": 0.15, "ωB97M-V on a cluster": -0.41}, {"member": "SiH₃Cl(g) → SiH₃* + Cl*", "r²SCAN+rVV10": -0.47, "HSE06-D3(BJ)": -0.63, "rev-vdW-DF2": -0.49, "RPBE": 0.22, "ωB97M-V on a cluster": -0.48}, {"member": "Si₂Cl₆(g) → SiCl₃* + SiCl₃*", "note": "Its own record lists a doubt.", "r²SCAN+rVV10": 1.05, "HSE06-D3(BJ)": 0.82, "rev-vdW-DF2": 0.86, "RPBE": 3.41, "ωB97M-V on a cluster": 1.01}, {"member": "Si₂Cl₆(g) → Si₂Cl₅* + Cl*", "r²SCAN+rVV10": -0.12, "HSE06-D3(BJ)": -0.34, "rev-vdW-DF2": -0.21, "RPBE": 1.12, "ωB97M-V on a cluster": -0.13}, {"member": "Si₃H₈(g) → SiH(SiH₃)₂* + H*", "r²SCAN+rVV10": -0.53, "HSE06-D3(BJ)": -0.74, "rev-vdW-DF2": -0.55, "RPBE": 0.44, "ωB97M-V on a cluster": -0.52}, {"member": "Si₃H₈(g) → Si₂H₅* + SiH₃*", "r²SCAN+rVV10": -0.37, "HSE06-D3(BJ)": -0.63, "rev-vdW-DF2": -0.45, "RPBE": 1.04, "ωB97M-V on a cluster": -0.47}, {"member": "Si₃H₈(g) → Si₃H₇* + H*", "r²SCAN+rVV10": -0.48, "HSE06-D3(BJ)": -0.66, "rev-vdW-DF2": -0.46, "RPBE": 0.41, "ωB97M-V on a cluster": -0.47}, {"member": "SnCl₄(g) → SnCl₃* + Cl*", "note": "No path was found."}, {"member": "SnH₄(g) → SnH₃* + H*", "r²SCAN+rVV10": -0.9, "HSE06-D3(BJ)": -1.05, "rev-vdW-DF2": -0.83, "RPBE": -0.27, "ωB97M-V on a cluster": -0.92}], "agreement": {"margin": 0.03, "all methods but RPBE and ωB97M-V on a cluster and CCSD(T) on a cluster": {"on_each_member's_sign": {"agree": 24, "disagree": 3, "too_close_to_tell": 1}, "on_each_pair's_order": {"agree": 328, "disagree": 15, "too_close_to_tell": 35}}, "all methods": {"on_each_member's_sign": {"agree": 8, "disagree": 18, "too_close_to_tell": 2}, "on_each_pair's_order": {"agree": 289, "disagree": 53, "too_close_to_tell": 36}}, "HSE06-D3(BJ) against r²SCAN+rVV10": {"on_each_member's_sign": {"agree": 24, "disagree": 3, "too_close_to_tell": 1}, "on_each_pair's_order": {"agree": 330, "disagree": 14, "too_close_to_tell": 34}, "mean_difference": -0.148, "mean_absolute_difference_as_percent_of_the_mean_size": 29.1, "mean_absolute_difference_in_changes_between_members_as_percent_of_their_mean_size": 17.8}, "rev-vdW-DF2 against r²SCAN+rVV10": {"on_each_member's_sign": {"agree": 26, "disagree": 0, "too_close_to_tell": 2}, "on_each_pair's_order": {"agree": 343, "disagree": 4, "too_close_to_tell": 31}, "mean_difference": -0.00179, "mean_absolute_difference_as_percent_of_the_mean_size": 9.8, "mean_absolute_difference_in_changes_between_members_as_percent_of_their_mean_size": 13.7}, "RPBE against r²SCAN+rVV10": {"on_each_member's_sign": {"agree": 11, "disagree": 14, "too_close_to_tell": 3}, "on_each_pair's_order": {"agree": 318, "disagree": 30, "too_close_to_tell": 30}, "mean_difference": 0.978, "mean_absolute_difference_as_percent_of_the_mean_size": 170.2, "mean_absolute_difference_in_changes_between_members_as_percent_of_their_mean_size": 63.6}, "ωB97M-V on a cluster against r²SCAN+rVV10": {"on_each_member's_sign": {"agree": 26, "disagree": 0, "too_close_to_tell": 1}, "on_each_pair's_order": {"agree": 313, "disagree": 12, "too_close_to_tell": 26}, "mean_difference": 0.0415, "mean_absolute_difference_as_percent_of_the_mean_size": 12.6, "mean_absolute_difference_in_changes_between_members_as_percent_of_their_mean_size": 17.0}, "CCSD(T) on a cluster against r²SCAN+rVV10": {"on_each_member's_sign": {"agree": 2, "disagree": 0}, "on_each_pair's_order": {"agree": 1, "disagree": 0}, "mean_difference": 0.255, "mean_absolute_difference_as_percent_of_the_mean_size": 29.5, "mean_absolute_difference_in_changes_between_members_as_percent_of_their_mean_size": 23.1}}}, {"quantity": "the reaction energy, in eV", "methods_and_checks": [{"for": ["Al(CH₃)₃(g) → Al(CH₃)₂* + CH₃*", "AlCl₃(g) → AlCl₂* + Cl*", "AsH₂C(CH₃)₃(g) → AsHC(CH₃)₃* + H*", "B(CH₃)₃(g) → B(CH₃)₂* + CH₃*", "BCl₃(g) → BCl₂* + Cl*", "Ga(CH₃)₃(g) → Ga(CH₃)₂* + CH₃*", "GeH₃Cl(g) → GeH₃* + Cl*", "GeH₃SiH₃(g) → GeH₂SiH₃* + H*", "GeH₃SiH₃(g) → GeH₃* + SiH₃*", "Ge₂H₆(g) → Ge₂H₅* + H*", "H₂O(g) → OH* + H*", "In(CH₃)₃(g) → In(CH₃)₂* + CH₃*", "NH₃(g) → NH₂* + H*", "P(SiH₃)₃(g) → P(SiH₃)₂* + SiH₃*", "PCl₃(g) → PCl₂* + Cl*", "SbH₃(g) → SbH₂* + H*", "Si(SiH₃)₄(g) → Si(SiH₃)₃* + SiH₃*", "SiCl₄(g) → SiCl₃* + Cl*", "SiF₄(g) → SiF₃* + F*", "SiHCl₃(g) → SiCl₃* + H*", "SiH₂Br₂(g) → SiH₂Br* + Br*", "SiH₃CH₃(g) → SiH₃* + CH₃*", "SiH₃Cl(g) → SiH₂Cl* + H*", "SiH₃Cl(g) → SiH₃* + Cl*", "Si₂Cl₆(g) → SiCl₃* + SiCl₃*", "Si₂Cl₆(g) → Si₂Cl₅* + Cl*", "Si₃H₈(g) → SiH(SiH₃)₂* + H*", "Si₃H₈(g) → Si₂H₅* + SiH₃*", "Si₃H₈(g) → Si₃H₇* + H*", "SnH₄(g) → SnH₃* + H*"], "about": "Plane-wave PAW DFT on slabs in VASP 6.6.1, with no zero-point terms. A learned potential proposed the structures, r²SCAN+rVV10 converged them, and any other method is a single point on those. This sort of step missed our check against measurements. Against 3 measured activation energies of hydrides' and HCl's sticking on Si(001) and Ge(001), with zero-point terms added and the lowest of our mechanisms for each, r²SCAN+rVV10 was off by 0.33 eV on average (98% of their mean size), and too low in each. On the same structures the error was 0.26 eV (77%) in HSE06-D3(BJ), 0.21 eV (62%) in rev-vdW-DF2, 0.19 eV (57%) in RPBE. An apparent activation energy of sticking is only a rough measure of the saddle's energy from the gas. These checks, and any counts of repeated searches, are from calculations in our DFT code, another code. On our DFT code's structures for 81 cases, VASP's barriers and energies differed from that code's by a mean 0.016 eV in r²SCAN+rVV10 (1.4% of their mean size), by 0.009 eV or less in HSE06-D3(BJ) and RPBE (under 1%), and by 0.031 eV in rev-vdW-DF2 (3%). In the 38 quickest of 64 cases that were repeated whole, r²SCAN+rVV10's values differed by a median 0.013 eV (1%). But three of those searches ended with another path or site, and had values up to fourfold, or 1.5 eV, apart. RPBE has no dispersion term, so can put a state that dispersion binds, as it does a large adsorbed molecule, far too high. The methods' agreement is therefore also counted without it. A value “on a cluster” is a hybrid's on the slab, corrected to the named method on a cluster that is cut from it, and so isn't independent of that hybrid's."}, {"for": ["GeCl₄(g) → GeCl₃* + Cl*", "Sb(CH₃)₃(g) → Sb(CH₃)₂* + CH₃*", "SnCl₄(g) → SnCl₃* + Cl*"], "about": "Plane-wave PAW DFT on slabs in VASP 6.6.1, with no zero-point terms. A learned potential proposed the structures, r²SCAN+rVV10 converged them, and any other method is a single point on those. This sort of step missed our check against measurements. Against 3 measured activation energies of hydrides' and HCl's sticking on Si(001) and Ge(001), with zero-point terms added and the lowest of our mechanisms for each, r²SCAN+rVV10 was off by 0.33 eV on average (98% of their mean size), and too low in each. On the same structures the error was 0.26 eV (77%) in HSE06-D3(BJ), 0.21 eV (62%) in rev-vdW-DF2, 0.19 eV (57%) in RPBE. An apparent activation energy of sticking is only a rough measure of the saddle's energy from the gas. These checks, and any counts of repeated searches, are from calculations in our DFT code, another code. On our DFT code's structures for 81 cases, VASP's barriers and energies differed from that code's by a mean 0.016 eV in r²SCAN+rVV10 (1.4% of their mean size), by 0.009 eV or less in HSE06-D3(BJ) and RPBE (under 1%), and by 0.031 eV in rev-vdW-DF2 (3%). In the 38 quickest of 64 cases that were repeated whole, r²SCAN+rVV10's values differed by a median 0.013 eV (1%). But three of those searches ended with another path or site, and had values up to fourfold, or 1.5 eV, apart. RPBE has no dispersion term, so can put a state that dispersion binds, as it does a large adsorbed molecule, far too high. The methods' agreement is therefore also counted without it."}], "members": [{"member": "Al(CH₃)₃(g) → Al(CH₃)₂* + CH₃*", "r²SCAN+rVV10": -2.95, "HSE06-D3(BJ)": -3.04, "rev-vdW-DF2": -2.75, "RPBE": -1.72, "ωB97M-V on a cluster": -2.94}, {"member": "AlCl₃(g) → AlCl₂* + Cl*", "r²SCAN+rVV10": -1.97, "HSE06-D3(BJ)": -2.15, "rev-vdW-DF2": -1.84, "RPBE": -0.88, "ωB97M-V on a cluster": -2.03}, {"member": "AsH₂C(CH₃)₃(g) → AsHC(CH₃)₃* + H*", "r²SCAN+rVV10": -2.82, "HSE06-D3(BJ)": -2.93, "rev-vdW-DF2": -2.59, "RPBE": -1.52}, {"member": "B(CH₃)₃(g) → B(CH₃)₂* + CH₃*", "r²SCAN+rVV10": -2.29, "HSE06-D3(BJ)": -2.32, "rev-vdW-DF2": -2.09, "RPBE": -1.05, "ωB97M-V on a cluster": -2.3}, {"member": "BCl₃(g) → BCl₂* + Cl*", "note": "Its own record lists a doubt.", "r²SCAN+rVV10": -2.28, "HSE06-D3(BJ)": -2.35, "rev-vdW-DF2": -2.08, "RPBE": -1.06, "ωB97M-V on a cluster": -2.33}, {"member": "Ga(CH₃)₃(g) → Ga(CH₃)₂* + CH₃*", "r²SCAN+rVV10": -3.17, "HSE06-D3(BJ)": -3.23, "rev-vdW-DF2": -2.93, "RPBE": -1.89, "ωB97M-V on a cluster": -3.17}, {"member": "GeCl₄(g) → GeCl₃* + Cl*", "r²SCAN+rVV10": -2.69, "HSE06-D3(BJ)": -2.83, "rev-vdW-DF2": -2.51, "RPBE": -1.15}, {"member": "GeH₃Cl(g) → GeH₃* + Cl*", "r²SCAN+rVV10": -2.84, "HSE06-D3(BJ)": -2.94, "rev-vdW-DF2": -2.62, "RPBE": -1.83, "ωB97M-V on a cluster": -2.89}, {"member": "GeH₃SiH₃(g) → GeH₂SiH₃* + H*", "r²SCAN+rVV10": -2.76, "HSE06-D3(BJ)": -2.89, "rev-vdW-DF2": -2.54, "RPBE": -1.77}, {"member": "GeH₃SiH₃(g) → GeH₃* + SiH₃*", "note": "Its own record lists a doubt.", "r²SCAN+rVV10": -2.66, "HSE06-D3(BJ)": -2.85, "rev-vdW-DF2": -2.47, "RPBE": -1.47, "ωB97M-V on a cluster": -2.75}, {"member": "Ge₂H₆(g) → Ge₂H₅* + H*", "r²SCAN+rVV10": -2.76, "HSE06-D3(BJ)": -2.89, "rev-vdW-DF2": -2.53, "RPBE": -1.77, "ωB97M-V on a cluster": -2.84}, {"member": "H₂O(g) → OH* + H*", "r²SCAN+rVV10": -2.94, "CCSD(T) on a cluster": -2.85, "HSE06-D3(BJ)": -2.77, "rev-vdW-DF2": -2.64, "RPBE": -2.29, "ωB97M-V on a cluster": -2.93}, {"member": "In(CH₃)₃(g) → In(CH₃)₂* + CH₃*", "r²SCAN+rVV10": -3.55, "HSE06-D3(BJ)": -3.63, "rev-vdW-DF2": -3.29, "RPBE": -2.22, "ωB97M-V on a cluster": -3.56}, {"member": "NH₃(g) → NH₂* + H*", "r²SCAN+rVV10": -2.65, "CCSD(T) on a cluster": -2.6, "HSE06-D3(BJ)": -2.55, "rev-vdW-DF2": -2.39, "RPBE": -1.95, "ωB97M-V on a cluster": -2.68}, {"member": "P(SiH₃)₃(g) → P(SiH₃)₂* + SiH₃*", "r²SCAN+rVV10": -2.41, "HSE06-D3(BJ)": -2.7, "rev-vdW-DF2": -2.28, "RPBE": -0.68}, {"member": "PCl₃(g) → PCl₂* + Cl*", "r²SCAN+rVV10": -2.83, "HSE06-D3(BJ)": -2.97, "rev-vdW-DF2": -2.59, "RPBE": -1.44, "ωB97M-V on a cluster": -2.9}, {"member": "Sb(CH₃)₃(g) → Sb(CH₃)₂* + CH₃*", "note": "Its own record lists a doubt.", "r²SCAN+rVV10": -3.08, "HSE06-D3(BJ)": -3.29, "rev-vdW-DF2": -2.9, "RPBE": -1.66}, {"member": "SbH₃(g) → SbH₂* + H*", "r²SCAN+rVV10": -2.83, "HSE06-D3(BJ)": -2.98, "rev-vdW-DF2": -2.62, "RPBE": -1.99, "ωB97M-V on a cluster": -2.92}, {"member": "Si(SiH₃)₄(g) → Si(SiH₃)₃* + SiH₃*", "r²SCAN+rVV10": -2.27, "HSE06-D3(BJ)": -2.57, "rev-vdW-DF2": -2.13, "RPBE": -0.07}, {"member": "SiCl₄(g) → SiCl₃* + Cl*", "r²SCAN+rVV10": -2.11, "HSE06-D3(BJ)": -2.3, "rev-vdW-DF2": -1.98, "RPBE": -0.62, "ωB97M-V on a cluster": -2.19}, {"member": "SiF₄(g) → SiF₃* + F*", "r²SCAN+rVV10": -1.82, "HSE06-D3(BJ)": -1.81, "rev-vdW-DF2": -1.64, "RPBE": -1.01, "ωB97M-V on a cluster": -1.78}, {"member": "SiHCl₃(g) → SiCl₃* + H*", "r²SCAN+rVV10": -2.24, "HSE06-D3(BJ)": -2.37, "rev-vdW-DF2": -2.06, "RPBE": -0.93, "ωB97M-V on a cluster": -2.28}, {"member": "SiH₂Br₂(g) → SiH₂Br* + Br*", "r²SCAN+rVV10": -2.42, "HSE06-D3(BJ)": -2.63, "rev-vdW-DF2": -2.26, "RPBE": -1.24, "ωB97M-V on a cluster": -2.51}, {"member": "SiH₃CH₃(g) → SiH₃* + CH₃*", "note": "Its own record lists a doubt.", "r²SCAN+rVV10": -2.54, "HSE06-D3(BJ)": -2.66, "rev-vdW-DF2": -2.37, "RPBE": -1.57, "ωB97M-V on a cluster": -2.59}, {"member": "SiH₃Cl(g) → SiH₂Cl* + H*", "r²SCAN+rVV10": -2.47, "HSE06-D3(BJ)": -2.57, "rev-vdW-DF2": -2.27, "RPBE": -1.61, "ωB97M-V on a cluster": -2.49}, {"member": "SiH₃Cl(g) → SiH₃* + Cl*", "r²SCAN+rVV10": -2.42, "HSE06-D3(BJ)": -2.55, "rev-vdW-DF2": -2.26, "RPBE": -1.48, "ωB97M-V on a cluster": -2.45}, {"member": "Si₂Cl₆(g) → SiCl₃* + SiCl₃*", "note": "Its own record lists a doubt.", "r²SCAN+rVV10": -2.08, "HSE06-D3(BJ)": -2.34, "rev-vdW-DF2": -1.92, "RPBE": 0.64, "ωB97M-V on a cluster": -2.25}, {"member": "Si₂Cl₆(g) → Si₂Cl₅* + Cl*", "r²SCAN+rVV10": -2.2, "HSE06-D3(BJ)": -2.45, "rev-vdW-DF2": -2.06, "RPBE": -0.16, "ωB97M-V on a cluster": -2.33}, {"member": "Si₃H₈(g) → SiH(SiH₃)₂* + H*", "r²SCAN+rVV10": -2.59, "HSE06-D3(BJ)": -2.75, "rev-vdW-DF2": -2.4, "RPBE": -1.25, "ωB97M-V on a cluster": -2.66}, {"member": "Si₃H₈(g) → Si₂H₅* + SiH₃*", "r²SCAN+rVV10": -2.76, "HSE06-D3(BJ)": -2.98, "rev-vdW-DF2": -2.59, "RPBE": -1.32, "ωB97M-V on a cluster": -2.87}, {"member": "Si₃H₈(g) → Si₃H₇* + H*", "r²SCAN+rVV10": -2.67, "HSE06-D3(BJ)": -2.82, "rev-vdW-DF2": -2.48, "RPBE": -1.62}, {"member": "SnCl₄(g) → SnCl₃* + Cl*", "note": "Its own record lists a doubt.", "r²SCAN+rVV10": -2.77, "HSE06-D3(BJ)": -2.95, "rev-vdW-DF2": -2.6, "RPBE": -1.31}, {"member": "SnH₄(g) → SnH₃* + H*", "r²SCAN+rVV10": -2.76, "HSE06-D3(BJ)": -2.86, "rev-vdW-DF2": -2.52, "RPBE": -1.92, "ωB97M-V on a cluster": -2.82}], "agreement": {"margin": 0.03, "all methods but RPBE and ωB97M-V on a cluster and CCSD(T) on a cluster": {"on_each_member's_sign": {"agree": 33, "disagree": 0}, "on_each_pair's_order": {"agree": 448, "disagree": 27, "too_close_to_tell": 53}}, "all methods": {"on_each_member's_sign": {"agree": 32, "disagree": 1}, "on_each_pair's_order": {"agree": 364, "disagree": 123, "too_close_to_tell": 41}}, "HSE06-D3(BJ) against r²SCAN+rVV10": {"on_each_member's_sign": {"agree": 33, "disagree": 0}, "on_each_pair's_order": {"agree": 451, "disagree": 26, "too_close_to_tell": 51}, "mean_difference": -0.131, "mean_absolute_difference_as_percent_of_the_mean_size": 5.7, "mean_absolute_difference_in_changes_between_members_as_percent_of_their_mean_size": 25.5}, "rev-vdW-DF2 against r²SCAN+rVV10": {"on_each_member's_sign": {"agree": 33, "disagree": 0}, "on_each_pair's_order": {"agree": 473, "disagree": 0, "too_close_to_tell": 55}, "mean_difference": 0.194, "mean_absolute_difference_as_percent_of_the_mean_size": 7.5, "mean_absolute_difference_in_changes_between_members_as_percent_of_their_mean_size": 11.4}, "RPBE against r²SCAN+rVV10": {"on_each_member's_sign": {"agree": 32, "disagree": 1}, "on_each_pair's_order": {"agree": 413, "disagree": 79, "too_close_to_tell": 36}, "mean_difference": 1.27, "mean_absolute_difference_as_percent_of_the_mean_size": 48.8, "mean_absolute_difference_in_changes_between_members_as_percent_of_their_mean_size": 110.1}, "ωB97M-V on a cluster against r²SCAN+rVV10": {"on_each_member's_sign": {"agree": 25, "disagree": 0}, "on_each_pair's_order": {"agree": 277, "disagree": 1, "too_close_to_tell": 22}, "mean_difference": -0.0532, "mean_absolute_difference_as_percent_of_the_mean_size": 2.3, "mean_absolute_difference_in_changes_between_members_as_percent_of_their_mean_size": 12.0}, "CCSD(T) on a cluster against r²SCAN+rVV10": {"on_each_member's_sign": {"agree": 2, "disagree": 0}, "on_each_pair's_order": {"agree": 1, "disagree": 0}, "mean_difference": 0.07, "mean_absolute_difference_as_percent_of_the_mean_size": 2.5, "mean_absolute_difference_in_changes_between_members_as_percent_of_their_mean_size": 13.8}}}, {"quantity": "the adsorption energy, in eV", "methods_and_checks": [{"for": ["AlCl₃(g) → AlCl₂* + Cl*", "AsH₂C(CH₃)₃(g) → AsHC(CH₃)₃* + H*", "B(CH₃)₃(g) → B(CH₃)₂* + CH₃*", "BCl₃(g) → BCl₂* + Cl*", "Ga(CH₃)₃(g) → Ga(CH₃)₂* + CH₃*", "GeH₃Cl(g) → GeH₃* + Cl*", "GeH₃SiH₃(g) → GeH₂SiH₃* + H*", "GeH₃SiH₃(g) → GeH₃* + SiH₃*", "Ge₂H₆(g) → Ge₂H₅* + H*", "H₂O(g) → OH* + H*", "NH₃(g) → NH₂* + H*", "P(SiH₃)₃(g) → P(SiH₃)₂* + SiH₃*", "PCl₃(g) → PCl₂* + Cl*", "SbH₃(g) → SbH₂* + H*", "Si(SiH₃)₄(g) → Si(SiH₃)₃* + SiH₃*", "SiCl₄(g) → SiCl₃* + Cl*", "SiF₄(g) → SiF₃* + F*", "SiHCl₃(g) → SiCl₃* + H*", "SiH₂Br₂(g) → SiH₂Br* + Br*", "SiH₃CH₃(g) → SiH₃* + CH₃*", "SiH₃Cl(g) → SiH₂Cl* + H*", "SiH₃Cl(g) → SiH₃* + Cl*", "Si₂Cl₆(g) → SiCl₃* + SiCl₃*", "Si₂Cl₆(g) → Si₂Cl₅* + Cl*", "Si₃H₈(g) → SiH(SiH₃)₂* + H*", "Si₃H₈(g) → Si₂H₅* + SiH₃*", "Si₃H₈(g) → Si₃H₇* + H*", "SnH₄(g) → SnH₃* + H*"], "about": "Plane-wave PAW DFT on slabs in VASP 6.6.1, with no zero-point terms. A learned potential proposed the structures, r²SCAN+rVV10 converged them, and any other method is a single point on those. This sort of step missed our check against measurements. Against 3 measured activation energies of hydrides' and HCl's sticking on Si(001) and Ge(001), with zero-point terms added and the lowest of our mechanisms for each, r²SCAN+rVV10 was off by 0.33 eV on average (98% of their mean size), and too low in each. On the same structures the error was 0.26 eV (77%) in HSE06-D3(BJ), 0.21 eV (62%) in rev-vdW-DF2, 0.19 eV (57%) in RPBE. An apparent activation energy of sticking is only a rough measure of the saddle's energy from the gas. These checks, and any counts of repeated searches, are from calculations in our DFT code, another code. On our DFT code's structures for 81 cases, VASP's barriers and energies differed from that code's by a mean 0.016 eV in r²SCAN+rVV10 (1.4% of their mean size), by 0.009 eV or less in HSE06-D3(BJ) and RPBE (under 1%), and by 0.031 eV in rev-vdW-DF2 (3%). In the 38 quickest of 64 cases that were repeated whole, r²SCAN+rVV10's values differed by a median 0.013 eV (1%). But three of those searches ended with another path or site, and had values up to fourfold, or 1.5 eV, apart. RPBE has no dispersion term, so can put a state that dispersion binds, as it does a large adsorbed molecule, far too high. The methods' agreement is therefore also counted without it. A value “on a cluster” is a hybrid's on the slab, corrected to the named method on a cluster that is cut from it, and so isn't independent of that hybrid's."}, {"for": ["GeCl₄(g) → GeCl₃* + Cl*", "Sb(CH₃)₃(g) → Sb(CH₃)₂* + CH₃*", "SnCl₄(g) → SnCl₃* + Cl*"], "about": "Plane-wave PAW DFT on slabs in VASP 6.6.1, with no zero-point terms. A learned potential proposed the structures, r²SCAN+rVV10 converged them, and any other method is a single point on those. This sort of step missed our check against measurements. Against 3 measured activation energies of hydrides' and HCl's sticking on Si(001) and Ge(001), with zero-point terms added and the lowest of our mechanisms for each, r²SCAN+rVV10 was off by 0.33 eV on average (98% of their mean size), and too low in each. On the same structures the error was 0.26 eV (77%) in HSE06-D3(BJ), 0.21 eV (62%) in rev-vdW-DF2, 0.19 eV (57%) in RPBE. An apparent activation energy of sticking is only a rough measure of the saddle's energy from the gas. These checks, and any counts of repeated searches, are from calculations in our DFT code, another code. On our DFT code's structures for 81 cases, VASP's barriers and energies differed from that code's by a mean 0.016 eV in r²SCAN+rVV10 (1.4% of their mean size), by 0.009 eV or less in HSE06-D3(BJ) and RPBE (under 1%), and by 0.031 eV in rev-vdW-DF2 (3%). In the 38 quickest of 64 cases that were repeated whole, r²SCAN+rVV10's values differed by a median 0.013 eV (1%). But three of those searches ended with another path or site, and had values up to fourfold, or 1.5 eV, apart. RPBE has no dispersion term, so can put a state that dispersion binds, as it does a large adsorbed molecule, far too high. The methods' agreement is therefore also counted without it."}], "members": [{"member": "AlCl₃(g) → AlCl₂* + Cl*", "r²SCAN+rVV10": -1.98, "HSE06-D3(BJ)": -2.15, "rev-vdW-DF2": -1.84, "RPBE": -0.82, "ωB97M-V on a cluster": -2.03}, {"member": "AsH₂C(CH₃)₃(g) → AsHC(CH₃)₃* + H*", "r²SCAN+rVV10": -1.78, "HSE06-D3(BJ)": -2.03, "rev-vdW-DF2": -1.66, "RPBE": -0.63, "ωB97M-V on a cluster": -1.87}, {"member": "B(CH₃)₃(g) → B(CH₃)₂* + CH₃*", "r²SCAN+rVV10": -0.38, "HSE06-D3(BJ)": -0.48, "rev-vdW-DF2": -0.4, "RPBE": 0.37, "ωB97M-V on a cluster": -0.46}, {"member": "BCl₃(g) → BCl₂* + Cl*", "note": "Its own record lists a doubt.", "r²SCAN+rVV10": -0.32, "HSE06-D3(BJ)": -0.41, "rev-vdW-DF2": -0.32, "RPBE": 0.2, "ωB97M-V on a cluster": -0.37}, {"member": "Ga(CH₃)₃(g) → Ga(CH₃)₂* + CH₃*", "r²SCAN+rVV10": -1.25, "HSE06-D3(BJ)": -1.34, "rev-vdW-DF2": -1.2, "RPBE": -0.37, "ωB97M-V on a cluster": -1.29}, {"member": "GeCl₄(g) → GeCl₃* + Cl*", "r²SCAN+rVV10": -0.55, "HSE06-D3(BJ)": -0.7, "rev-vdW-DF2": -0.59, "RPBE": 0.4}, {"member": "GeH₃Cl(g) → GeH₃* + Cl*", "r²SCAN+rVV10": -0.89, "HSE06-D3(BJ)": -1.03, "rev-vdW-DF2": -0.89, "RPBE": -0.17, "ωB97M-V on a cluster": -1.02}, {"member": "GeH₃SiH₃(g) → GeH₂SiH₃* + H*", "r²SCAN+rVV10": -0.79, "HSE06-D3(BJ)": -0.95, "rev-vdW-DF2": -0.81, "RPBE": -0.08, "ωB97M-V on a cluster": -0.85}, {"member": "GeH₃SiH₃(g) → GeH₃* + SiH₃*", "note": "Its own record lists a doubt.", "r²SCAN+rVV10": -0.79, "HSE06-D3(BJ)": -0.94, "rev-vdW-DF2": -0.81, "RPBE": -0.08, "ωB97M-V on a cluster": -0.84}, {"member": "Ge₂H₆(g) → Ge₂H₅* + H*", "r²SCAN+rVV10": -0.81, "HSE06-D3(BJ)": -0.95, "rev-vdW-DF2": -0.78, "RPBE": -0.06, "ωB97M-V on a cluster": -0.86}, {"member": "H₂O(g) → OH* + H*", "r²SCAN+rVV10": -1.22, "CCSD(T) on a cluster": -1.11, "HSE06-D3(BJ)": -1.16, "rev-vdW-DF2": -1.15, "RPBE": -0.68, "ωB97M-V on a cluster": -1.26}, {"member": "NH₃(g) → NH₂* + H*", "r²SCAN+rVV10": -1.97, "CCSD(T) on a cluster": -1.94, "HSE06-D3(BJ)": -2.0, "rev-vdW-DF2": -1.88, "RPBE": -1.39, "ωB97M-V on a cluster": -2.03}, {"member": "P(SiH₃)₃(g) → P(SiH₃)₂* + SiH₃*", "r²SCAN+rVV10": -1.36, "HSE06-D3(BJ)": -1.7, "rev-vdW-DF2": -1.36, "RPBE": 0.18, "ωB97M-V on a cluster": -1.51}, {"member": "PCl₃(g) → PCl₂* + Cl*", "r²SCAN+rVV10": -0.92, "HSE06-D3(BJ)": -1.1, "rev-vdW-DF2": -0.79, "RPBE": 0.41, "ωB97M-V on a cluster": -0.88}, {"member": "Sb(CH₃)₃(g) → Sb(CH₃)₂* + CH₃*", "note": "Its own record lists a doubt.", "r²SCAN+rVV10": -1.69, "HSE06-D3(BJ)": -1.94, "rev-vdW-DF2": -1.57, "RPBE": -0.49}, {"member": "SbH₃(g) → SbH₂* + H*", "r²SCAN+rVV10": -1.13, "HSE06-D3(BJ)": -1.38, "rev-vdW-DF2": -1.06, "RPBE": -0.43, "ωB97M-V on a cluster": -1.25}, {"member": "Si(SiH₃)₄(g) → Si(SiH₃)₃* + SiH₃*", "r²SCAN+rVV10": -1.13, "HSE06-D3(BJ)": -1.4, "rev-vdW-DF2": -1.2, "RPBE": 0.36, "ωB97M-V on a cluster": -1.31}, {"member": "SiCl₄(g) → SiCl₃* + Cl*", "r²SCAN+rVV10": -0.49, "HSE06-D3(BJ)": -0.64, "rev-vdW-DF2": -0.54, "RPBE": 0.4, "ωB97M-V on a cluster": -0.63}, {"member": "SiF₄(g) → SiF₃* + F*", "r²SCAN+rVV10": -0.33, "HSE06-D3(BJ)": -0.36, "rev-vdW-DF2": -0.3, "RPBE": 0.12, "ωB97M-V on a cluster": -0.37}, {"member": "SiHCl₃(g) → SiCl₃* + H*", "r²SCAN+rVV10": -0.61, "HSE06-D3(BJ)": -0.77, "rev-vdW-DF2": -0.65, "RPBE": 0.24, "ωB97M-V on a cluster": -0.75}, {"member": "SiH₂Br₂(g) → SiH₂Br* + Br*", "r²SCAN+rVV10": -0.78, "HSE06-D3(BJ)": -1.0, "rev-vdW-DF2": -0.83, "RPBE": 0.0, "ωB97M-V on a cluster": -0.92}, {"member": "SiH₃CH₃(g) → SiH₃* + CH₃*", "note": "Its own record lists a doubt.", "r²SCAN+rVV10": -0.73, "HSE06-D3(BJ)": -0.85, "rev-vdW-DF2": -0.73, "RPBE": -0.03, "ωB97M-V on a cluster": -0.79}, {"member": "SiH₃Cl(g) → SiH₂Cl* + H*", "r²SCAN+rVV10": -0.66, "HSE06-D3(BJ)": -0.79, "rev-vdW-DF2": -0.65, "RPBE": -0.03, "ωB97M-V on a cluster": -0.68}, {"member": "SiH₃Cl(g) → SiH₃* + Cl*", "r²SCAN+rVV10": -0.68, "HSE06-D3(BJ)": -0.82, "rev-vdW-DF2": -0.72, "RPBE": 0.01, "ωB97M-V on a cluster": -0.81}, {"member": "Si₂Cl₆(g) → SiCl₃* + SiCl₃*", "note": "Its own record lists a doubt.", "r²SCAN+rVV10": -0.62, "HSE06-D3(BJ)": -0.78, "rev-vdW-DF2": -0.67, "RPBE": 0.44, "ωB97M-V on a cluster": -0.76}, {"member": "Si₂Cl₆(g) → Si₂Cl₅* + Cl*", "r²SCAN+rVV10": -0.65, "HSE06-D3(BJ)": -0.83, "rev-vdW-DF2": -0.7, "RPBE": 0.46, "ωB97M-V on a cluster": -0.81}, {"member": "Si₃H₈(g) → SiH(SiH₃)₂* + H*", "r²SCAN+rVV10": -0.76, "HSE06-D3(BJ)": -1.01, "rev-vdW-DF2": -0.79, "RPBE": 0.27, "ωB97M-V on a cluster": -0.91}, {"member": "Si₃H₈(g) → Si₂H₅* + SiH₃*", "r²SCAN+rVV10": -0.75, "HSE06-D3(BJ)": -0.95, "rev-vdW-DF2": -0.78, "RPBE": 0.35, "ωB97M-V on a cluster": -0.85}, {"member": "Si₃H₈(g) → Si₃H₇* + H*", "r²SCAN+rVV10": -0.73, "HSE06-D3(BJ)": -0.9, "rev-vdW-DF2": -0.75, "RPBE": 0.18, "ωB97M-V on a cluster": -0.83}, {"member": "SnCl₄(g) → SnCl₃* + Cl*", "note": "Its own record lists a doubt.", "r²SCAN+rVV10": -0.62, "HSE06-D3(BJ)": -0.77, "rev-vdW-DF2": -0.67, "RPBE": 0.29}, {"member": "SnH₄(g) → SnH₃* + H*", "r²SCAN+rVV10": -0.91, "HSE06-D3(BJ)": -1.05, "rev-vdW-DF2": -0.86, "RPBE": -0.28, "ωB97M-V on a cluster": -0.96}], "agreement": {"margin": 0.03, "all methods but RPBE and ωB97M-V on a cluster and CCSD(T) on a cluster": {"on_each_member's_sign": {"agree": 31, "disagree": 0}, "on_each_pair's_order": {"agree": 409, "disagree": 9, "too_close_to_tell": 47}}, "all methods": {"on_each_member's_sign": {"agree": 12, "disagree": 15, "too_close_to_tell": 4}, "on_each_pair's_order": {"agree": 311, "disagree": 106, "too_close_to_tell": 48}}, "HSE06-D3(BJ) against r²SCAN+rVV10": {"on_each_member's_sign": {"agree": 31, "disagree": 0}, "on_each_pair's_order": {"agree": 418, "disagree": 5, "too_close_to_tell": 42}, "mean_difference": -0.158, "mean_absolute_difference_as_percent_of_the_mean_size": 17.8, "mean_absolute_difference_in_changes_between_members_as_percent_of_their_mean_size": 17.5}, "rev-vdW-DF2 against r²SCAN+rVV10": {"on_each_member's_sign": {"agree": 31, "disagree": 0}, "on_each_pair's_order": {"agree": 414, "disagree": 2, "too_close_to_tell": 49}, "mean_difference": 0.0106, "mean_absolute_difference_as_percent_of_the_mean_size": 5.3, "mean_absolute_difference_in_changes_between_members_as_percent_of_their_mean_size": 14.2}, "RPBE against r²SCAN+rVV10": {"on_each_member's_sign": {"agree": 12, "disagree": 15, "too_close_to_tell": 4}, "on_each_pair's_order": {"agree": 334, "disagree": 80, "too_close_to_tell": 51}, "mean_difference": 0.885, "mean_absolute_difference_as_percent_of_the_mean_size": 97.0, "mean_absolute_difference_in_changes_between_members_as_percent_of_their_mean_size": 64.9}, "ωB97M-V on a cluster against r²SCAN+rVV10": {"on_each_member's_sign": {"agree": 28, "disagree": 0}, "on_each_pair's_order": {"agree": 326, "disagree": 5, "too_close_to_tell": 47}, "mean_difference": -0.0886, "mean_absolute_difference_as_percent_of_the_mean_size": 10.1, "mean_absolute_difference_in_changes_between_members_as_percent_of_their_mean_size": 12.7}, "CCSD(T) on a cluster against r²SCAN+rVV10": {"on_each_member's_sign": {"agree": 2, "disagree": 0}, "on_each_pair's_order": {"agree": 1, "disagree": 0}, "mean_difference": 0.07, "mean_absolute_difference_as_percent_of_the_mean_size": 4.4, "mean_absolute_difference_in_changes_between_members_as_percent_of_their_mean_size": 10.7}}}]}